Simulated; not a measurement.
{"series": "Capture at the (+3/+2) level of Sb_Si in silicon, alone and with a neighbouring defect", "what_changes": "the neighbour", "about": "These values are gathered from the members' own records, and the series may have further members that aren't given here. A pair of members is compared in the methods that have both. The methods disagree on it if two put it in opposite orders, each by more than any stated margin, and it's otherwise too close to tell if one is within that margin. Signs are counted likewise. A percentage is null where the mean size is within the margin. Agreement between methods doesn't show that they're right.", "quantities": [{"quantity": "the level above the valence band, in eV", "methods_and_checks": ["DFT, in supercells of 120 to 224 sites, with the screened hybrid HSE06, r²SCAN with 1/ε∞ of exact exchange (DD-r²SCAN), the middle-range hybrid HISS and plain r²SCAN. Each has its own band edges and its own curves, along the line between the two charges' minima. A small v is a vacancy. HSE06's levels passed their lab check, missing 55 measured ones, mostly in Si, Ge and GaN, by 0.13 eV on average (10% of the gap), while HISS's and r²SCAN's failed it. HSE06's differences within a host missed by 0.14 eV, nearly their own mean size, its only three in oxides were about 0.4 eV too shallow, and no gate oxide or silicon nitride was checked."], "members": [{"member": "Sb_Si–Si_i", "note": "Its own record has further notes.", "HSE06": 0.29, "DD-r²SCAN": 0.21, "HISS": 0.42, "r²SCAN": 0.03}, {"member": "Sb_Si–Te_Si", "note": "Its own record has further notes. It's outside the gap in DD-r²SCAN and r²SCAN.", "HSE06": 0.07, "DD-r²SCAN": 0.0, "HISS": 0.23, "r²SCAN": -0.18}], "agreement": {"margin": 0.03, "all methods": {"on_each_member's_sign": {"agree": 0, "disagree": 1, "too_close_to_tell": 1}, "on_each_pair's_order": {"agree": 1, "disagree": 0}}, "DD-r²SCAN against HSE06": {"on_each_member's_sign": {"agree": 1, "disagree": 0, "too_close_to_tell": 1}, "on_each_pair's_order": {"agree": 1, "disagree": 0}, "mean_difference": -0.075, "mean_absolute_difference_as_percent_of_the_mean_size": 41.7, "mean_absolute_difference_in_changes_between_members_as_percent_of_their_mean_size": 4.5}, "HISS against HSE06": {"on_each_member's_sign": {"agree": 2, "disagree": 0}, "on_each_pair's_order": {"agree": 1, "disagree": 0}, "mean_difference": 0.145, "mean_absolute_difference_as_percent_of_the_mean_size": 80.6, "mean_absolute_difference_in_changes_between_members_as_percent_of_their_mean_size": 13.6}, "r²SCAN against HSE06": {"on_each_member's_sign": {"agree": 0, "disagree": 1, "too_close_to_tell": 1}, "on_each_pair's_order": {"agree": 1, "disagree": 0}, "mean_difference": -0.255, "mean_absolute_difference_as_percent_of_the_mean_size": 141.7, "mean_absolute_difference_in_changes_between_members_as_percent_of_their_mean_size": 4.5}}}, {"quantity": "the mean of the two charges' relaxation energies, in eV", "methods_and_checks": ["DFT, in supercells of 120 to 224 sites, with the screened hybrid HSE06, r²SCAN with 1/ε∞ of exact exchange (DD-r²SCAN), the middle-range hybrid HISS and plain r²SCAN. Each has its own band edges and its own curves, along the line between the two charges' minima. A small v is a vacancy. These missed their lab check: 20 in HSE06, mostly in GaN, were too large by 0.17 eV on average (53% of their mean), as an offset and not a factor, though changes within a host were good to 28%."], "members": [{"member": "Sb_Si–Si_i", "note": "Its own record has further notes.", "HSE06": 0.26, "DD-r²SCAN": 0.3, "HISS": 0.32, "r²SCAN": 0.27}, {"member": "Sb_Si–Te_Si", "note": "Its own record has further notes.", "HSE06": 0.2, "DD-r²SCAN": 0.19, "HISS": 0.25, "r²SCAN": 0.16}], "agreement": {"margin": 0.03, "all methods": {"on_each_member's_sign": {"agree": 2, "disagree": 0}, "on_each_pair's_order": {"agree": 1, "disagree": 0}}, "DD-r²SCAN against HSE06": {"on_each_member's_sign": {"agree": 2, "disagree": 0}, "on_each_pair's_order": {"agree": 1, "disagree": 0}, "mean_difference": 0.015, "mean_absolute_difference_as_percent_of_the_mean_size": 10.9, "mean_absolute_difference_in_changes_between_members_as_percent_of_their_mean_size": 83.3}, "HISS against HSE06": {"on_each_member's_sign": {"agree": 2, "disagree": 0}, "on_each_pair's_order": {"agree": 1, "disagree": 0}, "mean_difference": 0.055, "mean_absolute_difference_as_percent_of_the_mean_size": 23.9, "mean_absolute_difference_in_changes_between_members_as_percent_of_their_mean_size": 16.7}, "r²SCAN against HSE06": {"on_each_member's_sign": {"agree": 2, "disagree": 0}, "on_each_pair's_order": {"agree": 1, "disagree": 0}, "mean_difference": -0.015, "mean_absolute_difference_as_percent_of_the_mean_size": 10.9, "mean_absolute_difference_in_changes_between_members_as_percent_of_their_mean_size": 83.3}}}, {"quantity": "the classical barrier to capturing a hole, in eV, where the level is in the gap and the curves give one under 2.5", "methods_and_checks": ["DFT, in supercells of 120 to 224 sites, with the screened hybrid HSE06, r²SCAN with 1/ε∞ of exact exchange (DD-r²SCAN), the middle-range hybrid HISS and plain r²SCAN. Each has its own band edges and its own curves, along the line between the two charges' minima. A small v is a vacancy. These missed their lab check: half of 16 in HSE06 were 0.12 to 2.3 eV where the measured activation energy is under 0.09, so a high one doesn't show that the real capture is slow."], "members": [{"member": "Sb_Si–Si_i", "note": "Its own record has further notes.", "HSE06": 0.0, "DD-r²SCAN": 0.02, "HISS": 0.0, "r²SCAN": 0.06}, {"member": "Sb_Si–Te_Si", "note": "Its own record has further notes.", "HSE06": 0.02, "HISS": 0.0}], "agreement": {"margin": 0.03, "all methods": {"on_each_member's_sign": {"agree": 0, "disagree": 0, "too_close_to_tell": 2}, "on_each_pair's_order": {"agree": 0, "disagree": 0, "too_close_to_tell": 1}}, "HISS against HSE06": {"on_each_member's_sign": {"agree": 0, "disagree": 0, "too_close_to_tell": 2}, "on_each_pair's_order": {"agree": 0, "disagree": 0, "too_close_to_tell": 1}, "mean_difference": -0.01, "mean_absolute_difference_as_percent_of_the_mean_size": null, "mean_absolute_difference_in_changes_between_members_as_percent_of_their_mean_size": null}}}]}